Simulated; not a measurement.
{"formula": "RbNiSbF6", "space_group": "P3", "property": "refractive index and optical absorption", "method": {"name": "r²SCAN+U by independent particles, moved to HSE06's gap, without excitons, local fields, phonons or spin–orbit coupling", "program": "dft", "known_error": "We have no test on magnets, and in our tests on 54 other crystals with direct gaps over 1.2 eV, it missed the refractive index measured below the gap by 3% on average."}, "notes": ["In a magnet one shift for all transitions is crude, and those within an ion's own shell, which colour many such crystals, are missing. If p, d or f levels of Sb form a band edge, spin–orbit coupling mixes them, which can brighten a weak or forbidden transition, though not one that parity forbids.", "The onsets share the error of HSE06's gap. In our tests on 44 magnetic insulators of 3d metals, HSE06 missed the measured gap, mostly an edge of absorption, by 0.7 eV on average, and was usually too wide.", "The remaining notes are on the crystal's structure and ground state.", "In our tests on five chlorides and bromides, the gap in r²SCAN with a U was up to 1.5 eV too narrow. We have tested no fluoride, whose gap may be several eV too narrow.", "r²SCAN+U can choose the wrong magnetic order, or give one to a crystal that really has none."], "caution": "The crystal's structure or ground state is in some doubt; see the notes after the results.", "values": {"refractive_index_at_long_wavelengths": 1.56, "electronic_permittivity": 2.43, "refractive_index_at_589_nm": 1.58, "refractive_index_at_589_nm_by_polarisation": {"across c": 1.6, "along c": 1.53}, "birefringence_at_long_wavelengths": 0.06, "birefringence_at_589_nm": 0.066, "abbe_number": 41, "onset_of_direct_absorption_at_1_per_μm_eV": 5.41, "onset_above_band_gap_eV": 0.04, "onset_of_direct_absorption_at_10_per_μm_eV": 6.36, "direct_absorption_at_589_nm_per_μm": 0, "efficiency_of_an_ideal_solar_cell_0.5_μm_thick_by_direct_absorption_percent": 0.0}, "structure": {"cell": {"a": 5.658, "c": 5.545}, "sites": [["Rb", "1a", 0, 0, 0], ["Ni", "1b", "1/3", "2/3", 0.4376], ["Sb", "1c", "2/3", "1/3", 0.5046], ["F", "3d", 0.0677, 0.3429, 0.6157], ["F", "3d", 0.4429, 0.4147, 0.2546]], "relaxed_in": "r²SCAN+U (U = 2.4 eV on Ni)", "starting_structure": "a calculated one from the Alexandria database"}, "ground_state": {"method": "r²SCAN+U", "program": "dft", "energy_above_hull_meV_per_atom": 88, "magnetic_order": "ferromagnetic", "kind_of_order_is_decided_in_this_method": false}, "notes_on_the_results": {"notes": ["Every transition is moved up by 1.09 eV, which makes the least direct gap 5.41 eV, as in HSE06. The band gap in HSE06 is 5.37 eV, and without phonons nothing is absorbed between the two.", "The transition across r²SCAN+U's least direct gap, at L, is weak: its Kane energy 2|p|²/m is 0.15 eV, as a mean over polarisations (0.15 across c and 0.16 along c). The first transition at that point whose mean Kane energy is 1 eV or more lies 1.19 eV higher.", "Up to 12 eV, the mean ε₂, smoothed by 0.1 eV, has peaks of 0.22 at 5.6 eV, 3.4 at 6.6 eV and 2.0 at 9.4 eV.", "The remaining notes are on the crystal's structure and ground state.", "The magnetic order is undecided, since the lowest states are too close to rank with confidence.", "The gap depends on the order: in r²SCAN+U and on the same k-points, another state, with opposed spins and no net moment, has a gap that is 0.09 eV wider."]}, "run_times": {"this_property": ["HSE06 single point with band energies (9 atoms, 4×4×4 k-mesh, bands at 1 k-point, spin-polarised): 52 s on 16 vCPUs (Intel Xeon).", "r²SCAN+U single point with independent-particle optics (9 atoms, 384 k-points, 80 bands, k·p interpolation between the k-points, spin-polarised): 28 s on 16 vCPUs (AMD EPYC).", "r²SCAN+U single point with independent-particle optics (9 atoms, 384 k-points, 1 k-point for the optics, 23 empty bands, spin-polarised): 57 s on 16 vCPUs (Intel Xeon).", "Together these used 37 vCPU-minutes."]}}